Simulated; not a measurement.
{"formula": "AgGe3Te4", "space_group": "Imm2", "property": "relaxed structure and formation energy", "method": {"name": "r²SCAN+rVV10", "program": "dft"}, "notes": ["A learned potential took the relaxation's first steps, and DFT finished it. No distortion of lower symmetry was looked for, except any that an order of spins or orbitals brings, so the crystal may be unstable against one.", "The values with spin–orbit coupling rest on a further run, with no atom moved. All the others leave it out.", "The hull is built from a list of measured and predicted phases of these elements, in the same method. Most of those were relaxed by a learned potential and then loosely by DFT, which in a few left the potential's cell as it was.", "In our tests the cohesive energies of 22 transition metals missed by 0.4 eV per atom on average, and a compound carries its elements' errors in proportion.", "The states at the Fermi level are averaged over about 0.1 eV.", "A label such as Ge1 counts that element's sites, in the structure's order.", "The formation energy is relative to fcc Ag, diamond Ge and trigonal Te."], "structure": {"cell": {"a": 5.854, "b": 11.813, "c": 5.937}, "sites": [["Ag", "2a", 0, 0, 0], ["Ge", "2b", 0, 0.5, 0.0156], ["Ge", "4d", 0, 0.2499, 0.5138], ["Te", "2a", 0, 0, 0.4913], ["Te", "2b", 0, 0.5, 0.4812], ["Te", "4d", 0, 0.2525, 0.9787]], "relaxed_in": "r²SCAN+rVV10", "before_relaxation": {"source": "a calculated one from the Alexandria database", "space_group": "Imm2", "cell": {"a": 5.845, "b": 12.137, "c": 6.023}, "sites": [["Ag", "2a", 0, 0, 0], ["Ge", "2b", 0, 0.5, 0.0148], ["Ge", "4d", 0, 0.252, 0.5078], ["Te", "2a", 0, 0, 0.4897], ["Te", "2b", 0, 0.5, 0.4785], ["Te", "4d", 0, 0.2551, 0.9702]]}}, "values": {"formation_energy_eV_per_atom": -0.035, "energy_above_hull_meV_per_atom": 32, "cohesive_energy_eV_per_atom": 3.21, "band_gap_eV": 0.0, "states_at_fermi_level_per_eV_per_atom": 0.38, "unenhanced_sommerfeld_coefficient_mJ_per_K2_per_mol_of_atoms": 0.9, "density_g_per_cm3": 6.76, "volume_Å3_per_atom": 25.66, "magnetic_order": "none", "formation_energy_with_spin_orbit_eV_per_atom": -0.029, "band_gap_with_spin_orbit_eV": 0.0, "states_at_fermi_level_with_spin_orbit_per_eV_per_atom": 0.39, "dimensions_of_bonding": 3, "is_polar": true, "nearest_neighbours_Å": {"Ge–Te": 2.76, "Ag–Te": 2.92}, "neighbours": {"Ag": "6 Te at 2.92 to 3.02 Å [AgTe₆ octahedron]", "Ge1": "6 Te (1 at 2.76, 4 at 2.93 and 1 at 3.17 Å) [GeTe₆ octahedron, uneven bonds, angles 86 to 94°]", "Ge2": "6 Te at 2.76 to 3.18 Å [GeTe₆ octahedron, uneven bonds, angles 86 to 94°]", "Te1": "2 Ag at 2.92 and 3.02 Å and 4 Ge (2 at 2.93 and 2 at 2.96 Å)", "Te2": "4 Ge (1 at 2.76, 2 at 2.96 and 1 at 3.17 Å) and 2 Ag at 2.93 Å", "Te3": "5 Ge (1 at 2.76, 3 at 2.93 and 1 at 3.18 Å) and 1 Ag at 2.99 Å"}, "lowest_mixture_of_other_formulas": [{"formula": "GeTe", "space_group": "R-3m", "share_of_atoms": 0.719, "formation_energy_eV_per_atom": -0.069, "structure_is_from": "Alexandria"}, {"formula": "Ag8GeTe6", "space_group": "Pna2_1", "share_of_atoms": 0.234, "formation_energy_eV_per_atom": -0.076, "structure_is_by_analogy": true}, {"formula": "Te", "share_of_atoms": 0.047}], "energy_above_that_mixture_meV_per_atom": 32}, "notes_on_the_results": {"notes": ["Through its 6 Te, Ag shares edges with 12 Ge, and corners with 4 Ag (Ag–Te–Ag 176 to 180°) and 2 Ge. Through its 6 Te, Ge1 shares edges with 4 Ag and 8 Ge, and corners with 2 Ag and 4 Ge (Ge–Te–Ge 174 to 180°). Through its 6 Te, Ge2 shares edges with 4 Ag and 8 Ge, and corners with 6 Ge (Ge–Te–Ge 172 to 179°).", "Another structure of this formula, one from Alexandria in space group Pm, lies 5 meV per atom below the crystal. That structure has a formation energy of −0.040 eV per atom and 25.6 Å³ per atom, and is listed with 8 atoms in its primitive cell. On its own mesh of k-points, that structure's gap is zero in r²SCAN+rVV10.", "No lower state came from starting with parallel spins."], "on_the_method": {"known_error": "On compounds with a large volume per atom in our tests, it missed measured formation enthalpies by 0.06 eV per atom and volumes by 1.7% on average. Its competing phases and elements may have used any of our builds. Put on one zero, their energies agreed within 0.13 meV per atom in nine of ten, but about one magnetic run in fifty ended in another state."}}, "run_times": {"relaxation_and_ground_state": ["The learned potential PET-MAD, first guess at the structure, which DFT may not use (8 atoms): 8 s on 4 vCPUs (Intel Xeon).", "r²SCAN+rVV10 single point, 4 runs (8 atoms): from 8 s (144 k-points, light settings) to 17 s (144 k-points, spin-polarised, light settings) on 4 vCPUs (AMD EPYC), summing to 51 s.", "r²SCAN+rVV10 relaxation, 3 runs (8 atoms): from 11 s (200 k-points, 4 steps) to 22 s (432 k-points, 7 steps) on 16 vCPUs (AMD EPYC), summing to 52 s.", "r²SCAN+rVV10 single point with band energies (8 atoms, 245 k-points, bands at 171 k-points): 16 s on 16 vCPUs (AMD EPYC).", "r²SCAN+rVV10 single point with density of states (8 atoms, 5×5×5 k-mesh, 10×10×10 k-mesh for the density of states): 8 s on 16 vCPUs (AMD EPYC).", "r²SCAN+rVV10+SOC single point with density of states (8 atoms, 5×5×5 k-mesh, 10×10×10 k-mesh for the density of states): 46 s on 16 vCPUs (AMD EPYC).", "Together these used 36 vCPU-minutes."]}}